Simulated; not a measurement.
{"material": "Fm-3m Co(111) on Cmcm SrSn(010)", "family": "joints between two conductors", "design": {"substrate": "SrSn", "film": "Co Fm-3m", "fit": 1}, "method": "One abrupt interface between two stoichiometric slabs in vacuum, at 0 K, with the film strained to the substrate. Indices are on the axes of each space group's standard setting. Each crystal was relaxed beforehand in r²SCAN+rVV10 in VASP. The learned potential PET-MAD ranked its faces and endings, and with D3 chose the arrangement, and but for magnetic metals and some other magnets set the film's thinning and inner displacements and each slab's far face, which DFT holds as they are. r²SCAN+rVV10 in our DFT code (PAW, 480 eV, dipole correction) relaxed up to 6 Å on each side of the interface, and the same atoms of each slab alone, for up to three pairs of endings. The values are those of the pair with the highest work of separation less the cost of its two cuts, which is the potential's less what the bare slabs gain in DFT.", "check_against_measurements": {"summary": "The works were compared with published values for 30 pairs. The 6 pairs of solid elements, whose values rest on estimated surface energies, were 0.27 J/m² off (root mean square), but the 24 of a metal on a carbide, nitride or boride, mostly measured as liquid drops and then raised by 28% (the median by which the solid metals' calculated surface energies exceed their liquids' measured surface tensions), were 1.3 J/m² too high on average, and their differences hardly beat predicting none (1.15 against 1.26 J/m²). The work functions of 41 faces, nearly all of elements, were 0.31 eV off, and 0.11 eV too low on average. Works between other compounds, and the distance, are unchecked. About a fifth of the library was added after this comparison: most of its magnets, ordered alloys and semimetals, every crystal of over 24 atoms, and those with Pr, Nd or a noble gas.", "properties": {"work of separation": {"bar": "missed, with an error in a change of 1.18 J/m², against a bar of 0.45 and 1.44 for predicting no change", "least_change_taken_as_resolved": "1.45 J/m²"}, "contact potential": {"bar": "missed, with an error in a change of 0.41 eV, against a bar of 0.30 and 0.82 for predicting no change", "least_change_taken_as_resolved": "0.45 eV"}}}, "warnings": ["Nothing tests how far the two crystals would react in time, or whether this interface could be grown. Other faces, endings or oxygen contents can give very different values."], "substrate": {"formula": "SrSn", "space_group": "Cmcm", "lattice_lengths_A": [5.071, 12.067, 4.5], "face": "(010)", "cells_in_the_ending": 1, "outer_planes_before_relaxing": "Sr, Sn at 0.7 Å, Sn at 2.6 Å", "on_the_relaxed_bare_face": "each element's outermost atom lies at a depth of 0.0 Å for Sr and 0.6 Å for Sn", "bare_work_function_eV": 2.07}, "film": {"formula": "Co", "space_group": "Fm-3m", "lattice_lengths_A": [3.502, 3.502, 3.502], "face": "(111)", "cells_in_the_ending": 1, "outer_planes_before_relaxing": "Co, Co at 2.0 Å", "note": "The lattice lengths are the unstrained crystal's, and the bare levels the strained film's.", "bare_work_function_eV": 5.0}, "fit": "4 cells of Co(111) on 1 of SrSn(010), with [1-21] along [001], in 22.8 Å² and 32 atoms; the film is strained by +4.9% and +2.4% in the plane and −4.0% along its normal", "values": {"work_of_separation_J_per_m2": 1.67, "shortest_distance_across_A": 2.71, "contact_potential_eV": 2.93}, "standard_errors": {}, "definitions": {"work_of_separation_J_per_m2": "The energy to part the interface into two relaxed slabs, with the film still strained.", "shortest_distance_across_A": "The shortest distance between an atom of the substrate and one of the film.", "contact_potential_eV": "The film's work function less the substrate's, on the bare faces that join."}, "search": ["the learned potential PET-MAD, with D3's dispersion, relaxed 32 placings, and has a work of separation of 2.09 J/m² for this one", "SrSn ends, before relaxing and in one cell of its face, in Sr, Sn at 0.7 Å, Sn at 2.6 Å", "the potential has no spin, and was given Ni in place of Co", "in the search, ferromagnetic Co kept its bulk's structure throughout"], "other_endings": [], "bonding": "shortest distance across 2.71 Å (Co–Sr, the film's atom first); contacts within 1.17 times their covalent radii and 0.7 Å of both atoms' shortest: Co–Sr 13.1 per nm² at 2.71–3.21 Å, Co–Sn 13.1 per nm² at 2.77–3.00 Å", "structure": {"cell_A": [[4.5, 0.0, 0.0], [0.0, 5.071, 0.0], [0.0, 0.0, 34.56]], "symbols": "Sr Sn Sn Sr Sr Sn Sn Sr Co Co Co Co Co Co Co Co Co Co Co Co Co Co Co Co Co Co Co Co Co Co Co Co", "substrate_atoms": 8, "positions_from_the_learned_potential_A": [[1.13, 2.54, 6.84], [3.37, 0.0, 7.35], [1.13, 0.0, 9.3], [3.37, 2.54, 10.01], [1.14, 0.0, 12.67], [3.39, 2.54, 13.48], [1.15, 2.55, 15.85], [3.35, 0.01, 15.65], [2.75, 2.54, 27.72], [3.5, 1.27, 25.78], [2.0, 1.27, 23.84], [2.75, 2.54, 21.9], [3.5, 1.27, 19.96], [2.0, 1.27, 18.02], [2.75, 0.01, 27.72], [3.5, 3.81, 25.78], [2.0, 3.81, 23.84], [2.75, 0.01, 21.9], [3.5, 3.81, 19.96], [2.0, 3.81, 18.02], [0.5, 3.81, 27.72], [1.25, 2.54, 25.78], [4.25, 2.54, 23.84], [0.5, 3.81, 21.9], [1.25, 2.54, 19.96], [4.25, 2.54, 18.02], [0.5, 1.27, 27.72], [1.25, 0.01, 25.78], [4.25, 0.01, 23.84], [0.5, 1.27, 21.9], [1.25, 0.01, 19.96], [4.25, 0.01, 18.02]], "relaxed_positions_A": [[1.13, 2.54, 6.84], [3.37, 0.0, 7.35], [1.13, 0.0, 9.3], [3.37, 2.54, 10.01], [1.29, 0.0, 12.68], [3.56, 2.54, 13.4], [1.39, 2.54, 15.58], [3.65, 0.0, 15.63], [2.64, 2.54, 27.86], [3.39, 1.27, 25.92], [1.89, 1.27, 23.98], [2.66, 2.54, 22.0], [3.4, 1.31, 20.01], [1.89, 1.27, 17.99], [2.64, 0.0, 27.86], [3.39, 3.81, 25.92], [1.89, 3.81, 23.98], [2.68, 0.0, 22.01], [3.4, 3.77, 20.01], [1.89, 3.81, 17.99], [0.39, 3.81, 27.86], [1.14, 2.54, 25.92], [4.14, 2.54, 23.98], [0.42, 3.8, 21.99], [1.17, 2.54, 19.96], [4.14, 2.54, 18.01], [0.39, 1.27, 27.86], [1.14, 0.0, 25.92], [4.14, 0.0, 23.98], [0.42, 1.27, 21.99], [1.25, 0.0, 20.02], [4.21, 0.0, 18.28]], "largest_force_eV_per_A": 0.046}, "run_times": ["structure search with the learned potential PET-MAD and D3 (32 atoms): 82 s on 16 vCPUs (Intel Xeon).", "r²SCAN+rVV10 relaxation of a slab in our DFT code, 2 runs (24 to 32 atoms): 46 to 436 s each on 16 vCPUs (Intel Xeon).", "r²SCAN+rVV10 single point of a slab in our DFT code, 2 runs (24 to 32 atoms): 99 to 163 s each on 16 vCPUs (Intel Xeon).", "r²SCAN+rVV10 relaxation of a slab in our DFT code (8 atoms): 23 s on 16 vCPUs (AMD EPYC).", "r²SCAN+rVV10 single point of a slab in our DFT code (8 atoms): 19 s on 16 vCPUs (AMD EPYC)."]}